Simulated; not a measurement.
{"formula": "Zn3(BO3)2", "space_group": "P-1", "property": "relaxed structure and formation energy", "method": {"name": "r²SCAN", "program": "dft", "known_error": "On oxides and halides in our tests, it missed measured formation enthalpies by 0.07 eV per atom and volumes by 1% on average. Its competing phases and elements may have used any of our builds. Put on one zero, their energies agreed within 0.13 meV per atom in nine of ten, but about one magnetic run in fifty ended in another state."}, "notes": ["A learned potential took the relaxation's first steps, and DFT finished it. No distortion of lower symmetry was looked for, except any that an order of spins or orbitals brings, so the crystal may be unstable against one.", "The hull is built from a list of measured and predicted phases of these elements, in the same method. Most of those were relaxed by a learned potential and then loosely by DFT, which in a few left the potential's cell as it was.", "A label such as Zn1 counts that element's sites, in the structure's order.", "The formation energy is relative to hcp Zn, α-rhombohedral B and O₂ molecules.", "The gap in r²SCAN is typically 20 to 30% too narrow, by our tests."], "values": {"formation_energy_eV_per_atom": -2.079, "energy_above_hull_meV_per_atom": 25, "cohesive_energy_eV_per_atom": 5.16, "band_gap_eV": 3.47, "gap_is_direct": false, "least_direct_gap_eV": 3.57, "density_g_per_cm3": 4.19, "volume_Å3_per_atom": 11.29, "magnetic_order": "none", "dimensions_of_bonding": 3, "is_polar": false, "nearest_neighbours_Å": {"B–O": 1.37, "Zn–O": 1.91}, "neighbours": {"Zn1, Zn2, Zn3, Zn4 and Zn6": "4 O at 1.91 to 2.01 Å [ZnO₄ tetrahedron, angles 94 to 124°]", "Zn5": "4 O (2 at 1.93 and 2 at 1.95 Å) [ZnO₄ tetrahedron, angles 104 to 115°]", "B1, B2, B3 and B4": "3 O at 1.37 to 1.38 Å", "O1, O2, O3, O4, O5, O6, O7, O8, O9, O10, O11 and O12": "1 B at 1.37 to 1.38 Å and 2 Zn at 1.91 to 2.01 Å"}, "shortest_distances_of_other_pairs_Å": {"Zn–Zn": 3.03}, "lowest_mixture_of_other_formulas": [{"formula": "Zn4B6O13", "space_group": "I-43m", "share_of_atoms": 0.697, "formation_energy_eV_per_atom": -2.308, "structure_is_from": "the Materials Project"}, {"formula": "ZnO", "space_group": "P6_3mc", "share_of_atoms": 0.303, "formation_energy_eV_per_atom": -1.636, "structure_is_from": "the Materials Project"}], "energy_above_that_mixture_meV_per_atom": 25}, "measured": ["Measured on Zn3B2O6 (Cc): volume 11.16 Å³/atom (diffraction)."], "structure": {"cell": {"a": 6.292, "b": 8.234, "c": 10.016, "alpha": 90.16, "beta": 90.25, "gamma": 73.27}, "sites": [["Zn", "2i", 0.0151, 0.2885, 0.4186], ["Zn", "2i", 0.1083, 0.0665, 0.1566], ["Zn", "2i", 0.2227, 0.1054, 0.6767], ["Zn", "2i", 0.2498, 0.4006, 0.076], ["Zn", "2i", 0.4389, 0.7171, 0.1782], ["Zn", "2i", 0.4806, 0.7221, 0.6605], ["B", "2i", 0.1572, 0.577, 0.326], ["B", "2i", 0.1829, 0.5867, 0.8247], ["B", "2i", 0.3391, 0.9006, 0.9164], ["B", "2i", 0.3354, 0.9324, 0.4131], ["O", "2i", 0.0031, 0.3081, 0.1156], ["O", "2i", 0.0257, 0.7162, 0.3915], ["O", "2i", 0.1691, 0.0088, 0.8442], ["O", "2i", 0.1813, 0.0631, 0.3497], ["O", "2i", 0.2199, 0.5932, 0.1966], ["O", "2i", 0.2288, 0.4225, 0.3894], ["O", "2i", 0.2401, 0.6161, 0.6965], ["O", "2i", 0.3053, 0.4478, 0.8945], ["O", "2i", 0.3296, 0.9042, 0.0535], ["O", "2i", 0.3273, 0.9138, 0.5495], ["O", "2i", 0.4903, 0.2136, 0.1488], ["O", "2i", 0.498, 0.1787, 0.6597]], "relaxed_in": "r²SCAN", "before_relaxation": {"source": "a calculated one from the Materials Project", "space_group": "P-1", "cell": {"a": 6.451, "b": 8.413, "c": 10.128, "alpha": 89.75, "beta": 89.72, "gamma": 72.28}, "sites": [["Zn", "2i", 0.0167, 0.2901, 0.4177], ["Zn", "2i", 0.1059, 0.0675, 0.1568], ["Zn", "2i", 0.2243, 0.1049, 0.6767], ["Zn", "2i", 0.2497, 0.4018, 0.0772], ["Zn", "2i", 0.439, 0.7171, 0.1793], ["Zn", "2i", 0.4786, 0.7214, 0.6608], ["B", "2i", 0.1573, 0.5767, 0.3258], ["B", "2i", 0.1815, 0.5867, 0.8245], ["B", "2i", 0.3368, 0.8988, 0.9163], ["B", "2i", 0.3367, 0.9338, 0.4124], ["O", "2i", 0.0058, 0.3101, 0.1166], ["O", "2i", 0.0239, 0.7142, 0.3911], ["O", "2i", 0.1682, 0.0062, 0.8438], ["O", "2i", 0.1818, 0.0633, 0.3498], ["O", "2i", 0.2234, 0.5937, 0.1976], ["O", "2i", 0.228, 0.4224, 0.3884], ["O", "2i", 0.2395, 0.6178, 0.697], ["O", "2i", 0.3037, 0.4485, 0.8939], ["O", "2i", 0.3266, 0.9037, 0.0528], ["O", "2i", 0.3295, 0.9146, 0.5485], ["O", "2i", 0.4927, 0.2148, 0.1484], ["O", "2i", 0.4976, 0.1767, 0.6608]]}}, "notes_on_the_results": {"notes": ["Through its 4 O, each Zn shares corners with 4 Zn (Zn–O–Zn 103 to 117°) and 4 B. Through its 3 O, each B shares corners with 6 Zn.", "Another structure of this formula, one from the Materials Project in space group C2/c, lies 3 meV per atom above the crystal, which counts as a tie, and has nearly the same volume.", "The relaxed crystal is itself among the listed phases, one from the Materials Project, and the Materials Project or the COD lists a sample in its space group.", "No moments survive from a start with parallel spins.", "The band gap is indirect, from a point near k = (0.38, 0.49, −0.32) to Γ. The least direct gap lies at Γ. Here k is in the reciprocal axes of the conventional cell."]}, "run_times": {"relaxation_and_ground_state": ["The learned potential PET-MAD, first guess at the structure, which DFT may not use (44 atoms): 32 s on 4 vCPUs (AMD EPYC).", "r²SCAN single point, 2 runs (44 atoms): 18 s (24 k-points, spin-polarised) and 24 s (80 k-points) on 16 vCPUs (AMD EPYC).", "r²SCAN relaxation (44 atoms, 24 k-points, 5 steps): 20 s on 16 vCPUs (AMD EPYC).", "r²SCAN single point with band energies, 3 runs (44 atoms, 24 k-points): from 16 s (bands at 30 k-points) to 26 s (bands at 59 k-points) on 16 vCPUs (AMD EPYC), summing to 64 s.", "Together these used 36 vCPU-minutes."]}}